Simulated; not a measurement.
{"formula": "Gd4B2N5", "space_group": "C2/m", "property": "band gap", "method": {"name": "HSE06, without phonons or spin–orbit coupling", "program": "dft", "known_error": "In our tests HSE06 left no gap in two magnets that are measured to have one of about 1 eV or more."}, "notes": ["The calculation keeps the crystal's symmetry, so it could miss a gap that needs orbitals or charges to order, or atoms to pair.", "The remaining notes are on the crystal's structure and ground state.", "r²SCAN can choose the wrong magnetic order in a metal."], "caution": "The crystal's structure or ground state is in some doubt; see the notes after the results.", "structure": {"cell": {"a": 12.091, "b": 3.457, "c": 8.851, "beta": 129.88}, "sites": [["Gd", "4i", 0.0764, 0, 0.3444], ["Gd", "4i", 0.3144, 0, 0.8884], ["B", "4i", 0.4104, 0, 0.3892], ["N", "2a", 0, 0, 0], ["N", "4i", 0.2945, 0, 0.3996], ["N", "4i", 0.3807, 0, 0.1993]], "relaxed_in": "r²SCAN", "starting_structure": "a calculated one, made by putting other elements into a structure from the Materials Project or the Crystallography Open Database and relaxing it with the learned potential PET-OMat"}, "values": {"band_gap_eV": 0.0}, "ground_state": {"method": "r²SCAN", "program": "dft", "energy_above_hull_meV_per_atom": 0, "band_gap_eV": 0.0, "magnetic_order": "antiferromagnetic", "kind_of_order_is_decided_in_this_method": false}, "notes_on_the_results": {"notes": ["The remaining notes are on the crystal's structure and ground state.", "The magnetic order is undecided, since the lowest states are too close to rank with confidence."]}, "run_times": {"this_property": ["HSE06 single point with band energies, 2 runs (11 atoms, 135 k-points, bands at 8 k-points, spin-polarised): 97 s to 2.3 min each on 16 vCPUs (Intel Xeon).", "PBEsol+U single point, 2 runs (11 atoms, 24 k-points, spin-polarised): 10 to 12 s each on 4 vCPUs (Intel Xeon).", "PBEsol+U search for the lowest filling of the orbitals (11 atoms, 24 k-points, spin-polarised, light settings): 36 s on 4 vCPUs (Intel Xeon).", "Together these used 67 vCPU-minutes."]}}